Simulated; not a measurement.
{"formula": "CaMnGe", "space_group": "P4/nmm", "property": "dielectric response", "method": {"name": "r²SCAN+U (U = 1.7 eV on Mn) finite displacements for the vibrations and the Born charges, by forces and Berry phases, and HSE06 perturbation theory for the electronic permittivity, at 0 K, in its magnetic order", "program": "dft", "known_error": "In our tests of this method on magnetic insulators in which HSE06 gave a value, most of them with a U, the electronic permittivity was typically 5% from the measured one (12 crystals, whose mean errors reached 10%), and the static one typically 7% (15, many measured at room temperature, whose mean errors reached 21%)."}, "notes": ["The indices and the reflectance, at normal incidence, hold well below the gap and above the vibrations, and the polarisability is by Clausius and Mossotti's relation. A single permittivity is a mean over directions, and the single index and the reflectance follow from the mean electronic permittivity. The principal indices are listed lowest first, and the birefringence is their spread.", "Tensors have x along a and y in the plane of a and b, and a Born tensor is that of the atom at its site's listed position, with a row for each direction of the field.", "The listed frequencies are harmonic, at Γ and transverse, with each degenerate set given once. Stability away from Γ wasn't calculated.", "The remaining notes are on the crystal's structure and ground state.", "r²SCAN can choose the wrong magnetic order, or give one to a crystal that really has none."], "caution": "Some of these results are doubtful; see the notes after them.", "values": {"static_permittivity": 22.4, "electronic_permittivity": 14.4, "ionic_permittivity": 8.02, "refractive_index": 3.79, "principal_refractive_indices": [3.571, 3.895, 3.895], "birefringence": 0.324, "reflectance_below_the_gap": 0.339, "electronic_polarisability_Å3_per_formula_unit": 12.9, "static_permittivity_tensor": [[23.4, 0, 0], [0, 23.4, 0], [0, 0, 20.3]], "electronic_permittivity_tensor": [[15.2, 0, 0], [0, 15.2, 0], [0, 0, 12.8]], "born_charges_e": [{"site": "Ca", "mean": 2.48, "tensor": [[2.4, 0, 0], [0, 2.4, 0], [0, 0, 2.66]]}, {"site": "Mn", "mean": 0.76, "tensor": [[1.0, 0, 0], [0, 1.0, 0], [0, 0, 0.27]]}, {"site": "Ge", "mean": -3.24, "tensor": [[-3.4, 0, 0], [0, -3.4, 0], [0, 0, -2.93]]}], "infrared_active_frequencies_cm-1": [153, 170, 188, 230], "permittivity_that_each_adds": [2.95, 2.52, 2.55, 0.0], "other_optical_frequencies_cm-1": [115, 154, 164, 171, 190, 208], "highest_polar_longitudinal_frequency_cm-1": 230}, "structure": {"origin_choice": 2, "cell": {"a": 4.24, "c": 7.129}, "sites": [["Ca", "2c", 0.25, 0.25, 0.3333], ["Mn", "2a", 0.75, 0.25, 0], ["Ge", "2c", 0.25, 0.25, 0.782]], "relaxed_in": "r²SCAN", "starting_structure": "a measured one from the Crystallography Open Database"}, "ground_state": {"method": "r²SCAN", "program": "dft", "energy_above_hull_meV_per_atom": 0, "magnetic_order": "antiferromagnetic"}, "notes_on_the_results": {"notes": ["In r²SCAN the gap is under 0.3 eV, so the crystal was relaxed again in r²SCAN+U, with a U of 1.7 eV on Mn. These results are for that crystal, and the structure that is given is the one from which it began. The new cell is 3.5% larger, and its gap on the k-mesh is 0.33 eV.", "Perturbation theory here doesn't take r²SCAN with spin, so the electronic permittivity is HSE06's, on the same structure. The DFT code puts the error of ε∞ from its k-points at 0.43, or 3.0% of its mean, which is within the 5% that we allow.", "Of the 8.02 that the ions add to the mean permittivity, 2.95 comes from the vibration at 153 cm⁻¹ (kinetic energy 74% Ca and 19% Mn), 2.55 from that at 188 cm⁻¹ (50% Ge and 48% Mn) and 2.52 from that at 170 cm⁻¹ (60% Ca and 40% Ge). The polar vibrations' mean frequency, weighted by what each adds and taken over inverse squares, is 168 cm⁻¹.", "The lowest optical vibration's kinetic energy is 76% Ge, 13% Mn and 11% Ca, and the highest one's 67% Mn, 17% Ge and 16% Ca.", "Where the gap without exact exchange is narrow or closed, as it is here, HSE06's electronic permittivity can be far off.", "The structure's symmetry forbids piezoelectricity.", "A comparison in PBEsol, with a U of 3.9 eV on Mn, on the crystal relaxed again, gave no result. In PBEsol+U the least direct gap is only 0.14 eV, under our limit of 0.3 eV, below which the response to a field may not be converged. That relaxation, and any run in PBEsol with phonons or Berry phases, count in this record's times, but not in its values.", "The remaining notes are on the crystal's structure and ground state.", "Calculated moments can open a gap as narrow as this crystal's in one that is really a metal, as r²SCAN's do in TaSe₂, though a real gap may also be wider."]}, "run_times": {"this_property": ["r²SCAN+U single point, 5 runs (12 atoms, spin-polarised): from 8 s (32 k-points) to 20 s (144 k-points) on 4 vCPUs (AMD EPYC), summing to 58 s.", "r²SCAN+U search for the lowest filling of the orbitals, 2 runs (12 atoms, 16 k-points, spin-polarised, light settings): 8 to 9 s each on 4 vCPUs (AMD EPYC).", "r²SCAN+U relaxation (12 atoms, 72 k-points, spin-polarised, 6 steps): 13 s on 16 vCPUs (AMD EPYC).", "r²SCAN+U single point with band energies, 2 runs (12 atoms, 144 k-points, spin-polarised): 11 s (bands at 19 k-points) and 26 s (bands at 78 k-points) on 16 vCPUs (AMD EPYC).", "r²SCAN+U single point with band energies (12 atoms, 144 k-points, bands at 5 k-points, spin-polarised): 20 s on 4 vCPUs (AMD EPYC).", "r²SCAN+U finite-difference Γ-point phonons with their ground state (12 atoms, 144 k-points, spin-polarised): 4.6 min on 16 vCPUs (AMD EPYC).", "r²SCAN+U single point with Berry-phase polarisation, 9 runs (12 atoms, 243 k-points, spin-polarised): 64 s to 5.1 min each on 16 vCPUs (AMD EPYC), summing to 23 min.", "HSE06 single point (12 atoms, 32 k-points, spin-polarised): 2.0 min on 16 vCPUs (AMD EPYC).", "HSE06 DFPT permittivity and Born charges with their ground state (12 atoms, 32 k-points, 1,536-point k-mesh for the field's response in a reduced basis, 9-point k-mesh for the exact exchange in that response, spin-polarised): 39 min on 32 vCPUs (Intel Xeon).", "PBEsol+U single point, 5 runs (12 atoms, spin-polarised): from 4 s (18 k-points, light settings) to 16 s (144 k-points) on 4 vCPUs (AMD EPYC), summing to 45 s.", "PBEsol+U search for the lowest filling of the orbitals, 2 runs (12 atoms, 16 k-points, spin-polarised, light settings): 3 to 4 s each on 4 vCPUs (AMD EPYC).", "PBEsol+U relaxation (12 atoms, 64 k-points, spin-polarised, 6 steps): 20 s on 4 vCPUs (AMD EPYC).", "PBEsol+U single point with band energies (12 atoms, 144 k-points, bands at 78 k-points, spin-polarised): 20 s on 16 vCPUs (AMD EPYC).", "PBEsol+U single point with band energies, 2 runs (12 atoms, 144 k-points, spin-polarised): 20 s (bands at 5 k-points) and 24 s (bands at 19 k-points) on 4 vCPUs (AMD EPYC).", "Together these used 29 vCPU-hours."]}}